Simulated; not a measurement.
{"formula": "Ag3HfF7", "space_group": "Cm", "property": "point defect", "of": {"defect": "Ag vacancy", "site": ["Ag", "4b", 0.0086, 0.2142, 0.6043]}, "method": {"name": "r²SCAN supercell at one k-point, searched from several starting structures in PBEsol, corrected for its size, and set against HSE06's band edges", "program": "VASP 6.6.1, with our DFT code for the band edges and the permittivity, and pydefect 0.10.1 for the correction", "known_error": "This sort of defect wasn't checked systematically, but donors' levels deeper than 0.1 eV were 0.4 eV from measured ones on average, and anion vacancies' 0.6 eV, and localised holes were up to 0.8 eV too deep; formation energies were 0.5 eV off for Schottky and Frenkel pairs, nearly all in halides, and a like calculation of neutral oxygen vacancies was 0.8 eV off."}, "notes": ["The remaining notes are on the crystal's structure and ground state.", "r²SCAN puts Cu's and Ag's filled d levels too high, so such a compound's gap is typically 1 to 2 eV too narrow, and can close."], "caution": "Some of these results are doubtful; see the notes after them.", "structure": {"cell": {"a": 7.723, "b": 7.587, "c": 6.26, "beta": 119.99}, "sites": [["Ag", "2a", 0, 0, 0], ["Ag", "4b", 0.0086, 0.2142, 0.6043], ["Hf", "2a", 0.5547, 0, 0.1056], ["F", "2a", 0.3402, 0, 0.2049], ["F", "2a", 0.6288, 0, 0.8291], ["F", "2a", 0.8664, 0, 0.2779], ["F", "4b", 0.1432, 0.2883, 0.3343], ["F", "4b", 0.364, 0.1878, 0.8619]], "relaxed_in": "r²SCAN", "starting_structure": "a calculated one from the Alexandria database"}, "values": {"host_band_gap_eV": 3.49, "stable_charges": [0, -1], "further_charges_may_be_stable": true, "transition_levels": [{"charges": "0/-1", "above_valence_band_eV": 1.97, "below_conduction_band_eV": 1.53, "kind": "hole localised at the defect"}], "formation_energy_with_fermi_level_at_valence_band_top_eV": {"0": 0.05, "-1": 2.02}, "formation_energy_with_fermi_level_in_mid_gap_eV": 0.05, "growth_for_these_energies": {"favours_the_defect": "most", "chemical_potentials_from_elements_at_0_K_eV": {"Ag": -0.59}, "in_equilibrium_with": ["the phases into which the crystal would decompose, in its place", "solid AgF from our own calculations", "solid Ag₃F₄ (structure by analogy)"]}, "opposite_growth": {"chemical_potentials_from_elements_at_0_K_eV": {"Ag": -0.31}, "in_equilibrium_with": ["the phases into which the crystal would decompose, in its place", "solid AgF from our own calculations", "solid Ag₅F₄ from our own calculations"], "adds_to_formation_energy_eV": 0.28}, "unpaired_electrons": {"0": 1, "-1": 0}, "capture_of_a_carrier": {"charge_before": 0, "captures": "electron", "zero_phonon_line_eV": 1.53, "relaxation_energy_eV": 1.46, "mean_phonon_energy_meV": 44, "huang_rhys_factor": null, "classical_barrier_to_nonradiative_capture_eV": 0.0, "emission_peak_if_radiative_eV": null, "emission_width_at_300_K_eV": null}}, "ground_state": {"method": "r²SCAN", "program": "our DFT code", "energy_above_hull_meV_per_atom": 14, "magnetic_order": "none"}, "notes_on_the_results": {"notes": ["Charges from +1 to −1 were calculated, in a supercell of 55 atoms whose images lie 9.6 Å apart. There, at one mean-value k-point, away from Γ, VASP relaxed ten defect structures with PBEsol, and then, with r²SCAN, the best at each charge that the defect held. A relaxation stops, often at its first step in the second functional, once it is predicted to gain under 4 meV more in the first or 8 meV in the second, and that gain is counted. One that runs out of steps may have up to 50 meV left. The size correction (after Kumagai and Oba) uses a static permittivity of 7 to 35 by axis. Of two sites it is on the one that is lowest at a charge of −1, by 0.12 eV in PBEsol. Its other charges were started only there, and on another site its levels may differ.", "Aligned by the mean electrostatic potential, HSE06's valence-band top lies 1.05 eV below r²SCAN's, and its conduction-band bottom 0.47 eV above r²SCAN's, whose gap is 1.97 eV with the supercell's settings. These values leave out spin–orbit coupling, which narrows the ground state's gap by 0.09 eV. Unless it is said below, a deep level stays put while those edges move, so its depth changes by that edge's shift.", "At the level (0/−1) the hole is localised on a single Ag (one with 6 F neighbours). Its energy is taken from the orbital that it empties, in the distorted cell with that orbital filled, since r²SCAN would spread it out, and moves with the valence-band top from r²SCAN to HSE06. It isn't known whether the defect can turn positive, since no starting structure put a second hole into the first one's distortion.", "At a charge of −1, its 6 nearest F (at first 2.40 to 2.50 Å away) move by up to 0.2 Å outwards and 0.1 Å inwards. At a charge of 0 the defect has the localised hole. 80% of its orbital is on one Ag. The Ag's 6 bonds to F, of 2.31 to 2.54 Å, change by between −0.32 and +0.06 Å. The Ag moves 0.33 Å relative to those neighbours.", "These energies put the crystal 14 meV per atom above its competing phases of other formulas, which is within the functional's error, so it is taken as level with them, which narrows the chemical potentials' range or fixes them.", "At a charge of 0 the defect can capture an electron from the conduction-band bottom, which frees 1.53 eV. The atoms then move, by 8.1 amu^½ Å in mass-weighted distance, and give 1.46 eV to phonons, so the emission peaks at 0.07 eV. Of that relaxation, 0.47 eV is the correction for the cell's size, mostly for the ions' polarisation beyond it. The motion and its forces are only those within the cell. By the forces that set off that motion, the phonons' mean energy is 44 meV, and so the Huang–Rhys factor is 33. That makes the band 0.60 eV wide at half its height in the cold, and 0.72 eV at 300 K. The two states' parabolas cross 0.00 eV up, which is the classical barrier to capture without light. Any error in HSE06's gap passes into these energies. Stiff modes rule the phonons' mean energy, and far softer ones the atoms' motion, so that Huang–Rhys factor can't be trusted. By these energies so much of what the capture frees goes to phonons that it would hardly give light, so its peak and width are only for information. The electron is taken from its band's edge, though by this method it first traps itself in this crystal, by 0.45 eV, which would lower the zero-phonon line by as much. In our tests in GaN, this method's emission peaks were 0.15 to 0.9 eV too low.", "By this method a hole also traps itself in the perfect crystal, by 1.54 eV, so no more than the rest of its depth binds it to the defect.", "F₂ is taken as no richer than at 1000 K and 1 bar, and all else is at 0 K. With the Fermi level less than 1.48 eV below the conduction-band bottom its energy is below zero, so it would form until it had pushed the Fermi level back.", "HSE06 often makes so wide a gap too narrow, by a few tenths of an eV or, in the widest, by over 2 eV, so levels may lie further from one edge or both than is given, and one just inside the true gap may be missed. The edges' error also passes into the formation energies of charged states, and of those with a shallow or localised carrier."]}, "run_times": {"this_property": ["Our DFT code, r²SCAN single point (11 atoms, 60 k-points): 12 s on 4 vCPUs (AMD EPYC).", "Our DFT code, HSE06 single point with band energies (11 atoms, 60 k-points, bands at 3 k-points): 76 s on 16 vCPUs (AMD EPYC).", "Our DFT code, r²SCAN single point with band energies (11 atoms, 128 k-points, bands at 4 k-points): 19 s on 4 vCPUs (AMD EPYC).", "Our DFT code, r²SCAN DFPT Γ-point phonons, permittivity and Born charges with their ground state (11 atoms, 100 k-points, further k-points of its own for the field's response): 63 s on 16 vCPUs (AMD EPYC).", "pydefect, finite-size charge corrections, 18 runs: 2 to 3 s each on 4 vCPUs (AMD EPYC), summing to 47 s.", "Its runs, timed or not, include those on the perfect crystal, and any on an element, but not those behind its hull of competing phases."]}}